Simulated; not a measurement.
{"formula": "Ba3Rh2In", "space_group": "P2_1/c", "property": "relaxed structure and formation energy", "method": {"name": "r²SCAN", "program": "dft", "known_error": "On alloys and other crystals with few anions or none in our tests, it missed measured formation enthalpies by 0.05 eV per atom and volumes by 1.5% on average. Its competing phases and elements may have used any of our builds. Put on one zero, their energies agreed within 0.13 meV per atom in nine of ten, but about one magnetic run in fifty ended in another state."}, "notes": ["The hull is built from a list of measured and predicted phases of these elements, in the same method. Most of those were relaxed by a learned potential and then loosely by DFT, which in a few left the potential's cell as it was.", "In our tests the cohesive energies of 22 transition metals missed by 0.4 eV per atom on average, and a compound carries its elements' errors in proportion.", "The states at the Fermi level are averaged over about 0.1 eV.", "A label such as Ba1 counts that element's sites, in the structure's order.", "The formation energy is relative to bcc Ba, fcc Rh and tetragonal In.", "Our list of phases has no other structure of this formula, so none was compared."], "structure": {"cell": {"a": 9.503, "b": 8.478, "c": 13.424, "beta": 132.54}, "sites": [["Ba", "4e", 0.2096, 0.1567, 0.0519], ["Ba", "4e", 0.2269, 0.0213, 0.7613], ["Ba", "4e", 0.2548, 0.536, 0.8422], ["Rh", "4e", 0.0372, 0.6725, 0.347], ["Rh", "4e", 0.4624, 0.0542, 0.6896], ["In", "4e", 0.325, 0.7606, 0.6021]], "relaxed_in": "r²SCAN", "before_relaxation": {"source": "a calculated one from the Alexandria database", "space_group": "P2_1/c", "cell": {"a": 9.652, "b": 8.625, "c": 13.183, "beta": 130.97}, "sites": [["Ba", "4e", 0.1981, 0.1615, 0.0506], ["Ba", "4e", 0.2387, 0.0107, 0.7736], ["Ba", "4e", 0.2552, 0.5362, 0.854], ["Rh", "4e", 0.0435, 0.6876, 0.3555], ["Rh", "4e", 0.459, 0.0372, 0.6821], ["In", "4e", 0.3369, 0.7418, 0.6143]]}}, "values": {"formation_energy_eV_per_atom": -0.339, "energy_above_hull_meV_per_atom": 38, "cohesive_energy_eV_per_atom": 3.57, "band_gap_eV": 0.0, "states_at_fermi_level_per_eV_per_atom": 0.47, "unenhanced_sommerfeld_coefficient_mJ_per_K2_per_mol_of_atoms": 1.1, "density_g_per_cm3": 6.11, "volume_Å3_per_atom": 33.21, "magnetic_order": "none", "dimensions_of_bonding": 3, "is_polar": false, "nearest_neighbours_Å": {"Rh–In": 2.67, "Ba–Rh": 2.78}, "neighbours": {"Ba1": "4 Rh at 3.03 to 3.46 Å, 2 In at 3.63 and 3.72 Å and 1 Ba at 3.84 Å", "Ba2": "3 Rh (1 at 2.99, 1 at 3.17 and 1 at 3.20 Å), 2 In at 3.61 and 3.88 Å and 2 Ba at 3.78 and 3.84 Å", "Ba3": "3 Rh (1 at 2.78, 1 at 3.00 and 1 at 3.25 Å), 1 In at 3.53 Å and 2 Ba at 3.65 and 3.78 Å [1 more Rh at 3.71 Å]", "Rh1": "1 In at 2.67 Å and 6 Ba (1 at 2.78 and 5 at 3.17 to 3.46 Å)", "Rh2": "2 In at 2.68 and 2.71 Å (149° apart) and 4 Ba at 2.99 to 3.21 Å", "In": "3 Rh (1 at 2.67, 1 at 2.68 and 1 at 2.71 Å) and 5 Ba at 3.53 to 3.88 Å"}, "lowest_mixture_of_other_formulas": [{"formula": "Ba2Rh2In", "space_group": "C2/c", "share_of_atoms": 0.667, "formation_energy_eV_per_atom": -0.418, "structure_is_from": "OQMD"}, {"formula": "Ba3Rh", "space_group": "C2/m", "share_of_atoms": 0.267, "formation_energy_eV_per_atom": -0.224, "structure_is_by_analogy": true}, {"formula": "BaIn", "space_group": "Cmcm", "share_of_atoms": 0.067, "formation_energy_eV_per_atom": -0.579, "structure_is_from": "the Materials Project"}], "energy_above_that_mixture_meV_per_atom": 38}, "notes_on_the_results": {"notes": ["DFT reaches this structure both by itself and after a learned potential has taken the relaxation's first steps. No distortion of lower symmetry was looked for, except any that an order of spins or orbitals brings, so the crystal may be unstable against one.", "No lower state came from starting with parallel spins."]}, "run_times": {"relaxation_and_ground_state": ["The learned potential PET-MAD, first guess at the structure, which DFT may not use (24 atoms): 12 s on 4 vCPUs (AMD EPYC).", "r²SCAN single point, 6 runs (24 atoms): from 17 s (48 k-points, light settings) to 62 s (48 k-points, spin-polarised, light settings) on 16 vCPUs (Intel Xeon), summing to 3.5 min.", "r²SCAN relaxation, 2 runs (24 atoms): 45 s (24 k-points, 6 steps) and 2.2 min (54 k-points, 9 steps) on 16 vCPUs (Intel Xeon).", "r²SCAN single point with band energies (24 atoms, 54 k-points, bands at 123 k-points): 3.1 min on 16 vCPUs (Intel Xeon).", "Together these used 2.6 vCPU-hours."]}}